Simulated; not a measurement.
{"formula": "Ca2BiSbO6", "space_group": "P2_1/m", "property": "orbital make-up of the electronic states", "method": {"name": "r²SCAN, with Löwdin's projections of the states", "program": "our DFT code", "known_error": "In our tests on 61 crystals, our DFT code and VASP agreed within 0.05 eV on a centre and 1 point on a share nine times in ten, but another choice of orbitals often changes a share by 10 to 60% of itself, and typically moves a centre by 0.1 eV, or by 0.3 for an early metal's d and 0.7 for a metal's p."}, "notes": ["Our DFT code projects the states on free atoms' orbitals, made orthogonal by Löwdin's method, and our own script averages over energy, so counts and shares are approximate.", "A shell's centre is the mean energy of the middle 80% of its filled states, over all its element's atoms, and its marks are the means around their 10% and 90% points. Its count includes its share of the bonds, so a formally empty shell has one too.", "What a shell has below the lowest energy that is counted, as in the 2s bands of N, O and F, is left out, so its count can be short.", "Energies are from the valence-band top, and states are counted down to −12 eV, or −17 for Bi 6s and Sb 5s. A shell may have gaps between its marks, so its centre is a mean and needn't be a level. Weight in a distant band can pull a mark far out, and the centre too.", "The shares of the highest filled and the lowest empty state are means over any states that are degenerate with them. Those within 0.3 eV can differ, since a flatter band nearby can outweigh that state.", "The rest of the states lies in shells that aren't named, such as most elements' outer s, or in no orbital, as between the atoms. Most metals' empty p shells aren't projected on, so their neighbours' counts and shares take in part of that weight.", "The empty d shell of Ca is projected on for the shares, and not for the counts.", "The d shell of Ca is wide enough to take in part of the neighbours' states, so its weight in the filled states can be too high.", "These states are calculated without spin–orbit coupling, which would split Bi 6p and Sb 5p.", "The remaining notes are on the crystal's structure and ground state.", "The gap in r²SCAN is typically 20 to 30% too narrow, by our tests.", "With spin–orbit coupling a gap in r²SCAN is usually too narrow, so it needn't be nearer the real one than the gap without."], "values": {"filled_shells": {"Bi 6s": {"electrons_per_atom": 1.7, "centre_eV": -8.62, "lower_mark_eV": -11.3, "upper_mark_eV": -0.7}, "Bi 6p": {"electrons_per_atom": 1.3, "centre_eV": -5.02, "lower_mark_eV": -6.9, "upper_mark_eV": -3.4}, "Sb 5s": {"electrons_per_atom": 0.7, "centre_eV": -9.23, "lower_mark_eV": -10.6, "upper_mark_eV": -7.1}, "Sb 5p": {"electrons_per_atom": 1.1, "centre_eV": -5.85, "lower_mark_eV": -7.1, "upper_mark_eV": -4.3}, "O 2p": {"electrons_per_atom": 5.2, "centre_eV": -3.57, "lower_mark_eV": -6.4, "upper_mark_eV": -2.2}}, "shares_within_0.3_eV_of_the_valence_band_top_percent": {"O 2p": 68, "Bi 6s": 24, "Ca 3d": 2, "Sb 5p": 1, "Bi 6p": 1, "the rest": 3}, "shares_within_0.3_eV_of_the_conduction_band_bottom_percent": {"O 2p": 29, "Sb 5s": 27, "Bi 6p": 24, "Ca 3d": 5, "Sb 5p": 1, "Bi 6s": 1, "the rest": 14}, "shares_of_the_highest_filled_state_percent": {"O 2p": 68, "Bi 6s": 28, "Ca 3d": 2, "the rest": 2}, "shares_of_the_lowest_empty_state_percent": {"O 2p": 29, "Sb 5s": 27, "Bi 6p": 24, "Ca 3d": 5, "the rest": 14}}, "structure": {"cell": {"a": 5.718, "b": 8.108, "c": 5.92, "beta": 90.62}, "sites": [["Ca", "2e", 0.0066, 0.25, 0.4443], ["Ca", "2e", 0.4932, 0.25, 0.9465], ["Bi", "2a", 0, 0, 0], ["Sb", "2d", 0.5, 0, 0.5], ["O", "2e", 0.6126, 0.25, 0.5532], ["O", "2e", 0.8608, 0.25, 0.0752], ["O", "4f", 0.2119, 0.0591, 0.6639], ["O", "4f", 0.3418, 0.0568, 0.2128]], "relaxed_in": "r²SCAN", "starting_structure": "a calculated one from the Alexandria database"}, "ground_state": {"method": "r²SCAN", "program": "our DFT code", "energy_above_hull_meV_per_atom": 93, "magnetic_order": "none"}, "run_times": {"this_property": ["Our DFT code, r²SCAN single point with density of states, 2 runs (20 atoms, 75 k-points, 700-point k-mesh for the density of states): 31 to 32 s each on 16 vCPUs (AMD EPYC).", "Of these, the runs added for the analysis of the shells (methods run: r²SCAN) used 8.5 vCPU-minutes.", "Of these, the runs added for the analysis of the band edges (methods run: r²SCAN) used 8.3 vCPU-minutes.", "A calculation may also rest on runs that weren't added for it."]}}